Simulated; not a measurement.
{"material": "Pm-3m TaIr₃(111) on P6₃/mmc La(0001)", "family": "joints between two conductors", "design": {"substrate": "La", "film": "TaIr3", "fit": 1}, "method": "One abrupt interface between two stoichiometric slabs in vacuum, at 0 K, with the film strained to the substrate. Indices are on the axes of each space group's standard setting. Each crystal was relaxed beforehand in r²SCAN+rVV10 in VASP. The learned potential PET-MAD ranked its faces and endings, and with D3 chose the arrangement, and but for magnetic metals and some other magnets set the film's thinning and inner displacements and each slab's far face, which DFT holds as they are. r²SCAN+rVV10 in our DFT code (PAW, 480 eV, dipole correction) relaxed up to 6 Å on each side of the interface, and the same atoms of each slab alone, for up to three pairs of endings. The values are those of the pair with the highest work of separation less the cost of its two cuts, which is the potential's less what the bare slabs gain in DFT.", "check_against_measurements": {"summary": "The works were compared with published values for 30 pairs. The 6 pairs of solid elements, whose values rest on estimated surface energies, were 0.27 J/m² off (root mean square), but the 24 of a metal on a carbide, nitride or boride, mostly measured as liquid drops and then raised by 28% (the median by which the solid metals' calculated surface energies exceed their liquids' measured surface tensions), were 1.3 J/m² too high on average, and their differences hardly beat predicting none (1.15 against 1.26 J/m²). The work functions of 41 faces, nearly all of elements, were 0.31 eV off, and 0.11 eV too low on average. Works between other compounds, and the distance, are unchecked. About a fifth of the library was added after this comparison: most of its magnets, ordered alloys and semimetals, every crystal of over 24 atoms, and those with Pr, Nd or a noble gas.", "properties": {"work of separation": {"bar": "missed, with an error in a change of 1.18 J/m², against a bar of 0.45 and 1.44 for predicting no change", "least_change_taken_as_resolved": "1.45 J/m²"}, "contact potential": {"bar": "missed, with an error in a change of 0.41 eV, against a bar of 0.30 and 0.82 for predicting no change", "least_change_taken_as_resolved": "0.45 eV"}}}, "warnings": ["Nothing tests whether the two crystals would react, or whether this interface could be grown. Other faces, endings or oxygen contents can give very different values."], "caution": "Some of these results are doubtful; see the notes after them.", "substrate": {"formula": "La", "space_group": "P6_3/mmc", "lattice_lengths_A": [3.75, 3.75, 11.956], "face": "(0001)", "cells_in_the_ending": 1, "outer_planes_before_relaxing": "La, La at 3.0 Å", "bare_work_function_eV": 3.4}, "film": {"formula": "TaIr3", "space_group": "Pm-3m", "lattice_lengths_A": [3.886, 3.886, 3.886], "face": "(111)", "cells_in_the_ending": 1, "outer_planes_before_relaxing": "TaIr₃, TaIr₃ at 2.2 Å", "note": "The lattice lengths are the unstrained crystal's, and the bare levels the strained film's.", "bare_work_function_eV": 5.26}, "fit": "3 cells of TaIr₃(111) on 7 of La(0001), with [11-2] along [5-4-10], in 85.3 Å² and 100 atoms; the film is strained by +4.2% and +4.2% in the plane and −1.7% along its normal", "values": {"work_of_separation_J_per_m2": 3.76, "shortest_distance_across_A": 2.65, "contact_potential_eV": 1.85}, "standard_errors": {}, "definitions": {"work_of_separation_J_per_m2": "The energy to part the interface into two relaxed slabs, with the film still strained.", "shortest_distance_across_A": "The shortest distance between an atom of the substrate and one of the film.", "contact_potential_eV": "The film's work function less the substrate's, on the bare faces that join."}, "search": ["the learned potential PET-MAD, with D3's dispersion, relaxed 32 placings, and has a work of separation of 3.67 J/m² for this one", "La ends, before relaxing and in one cell of its face, in La, La at 3.0 Å", "TaIr₃ ends, before relaxing and in one cell of its face, in TaIr₃, TaIr₃ at 2.2 Å"], "other_endings": [], "bonding": "shortest distance across 2.65 Å (Ir–La, the film's atom first); contacts within 1.17 times their covalent radii and 0.7 Å of both atoms' shortest: Ir–La 15.2 per nm² at 2.65–3.45 Å, Ta–La 3.5 per nm² at 3.02–3.37 Å", "structure": {"cell_A": [[-1.875, 9.743, 0.0], [-7.501, -6.496, 0.0], [0.0, 0.0, 35.84]], "symbols": "La La La La La La La La La La La La La La La La La La La La La La La La La La La La Ta Ir Ir Ir Ta Ir Ir Ir Ta Ir Ir Ir Ta Ir Ir Ir Ta Ir Ir Ir Ta Ir Ir Ir Ta Ir Ir Ir Ta Ir Ir Ir Ta Ir Ir Ir Ta Ir Ir Ir Ta Ir Ir Ir Ta Ir Ir Ir Ta Ir Ir Ir Ta Ir Ir Ir Ta Ir Ir Ir Ta Ir Ir Ir Ta Ir Ir Ir Ta Ir Ir Ir", "substrate_atoms": 28, "positions_from_the_learned_potential_A": [[-5.62, -1.09, 6.87], [-5.61, -3.26, 9.64], [-5.47, 5.44, 12.56], [-8.58, 3.54, 15.34], [-7.5, 2.16, 6.87], [-7.49, -0.01, 9.64], [-5.42, -1.04, 12.54], [-0.79, 3.59, 15.58], [-3.75, 2.16, 6.87], [-3.74, -0.01, 9.64], [-1.7, -1.0, 12.35], [-4.51, -2.67, 15.55], [-5.62, 5.41, 6.87], [-5.61, 3.24, 9.64], [-3.53, 2.21, 12.7], [-6.59, 0.64, 15.58], [-7.5, -4.34, 6.87], [-9.36, 3.24, 9.64], [-7.31, 2.2, 12.57], [-2.85, 7.11, 15.39], [-1.87, 5.41, 6.87], [-1.86, 3.24, 9.64], [-7.3, -4.28, 12.67], [-2.59, 0.61, 15.28], [-1.87, -1.09, 6.87], [-3.74, 6.48, 9.64], [-1.69, 5.54, 12.64], [-4.53, 3.82, 15.63], [-5.02, 7.01, 28.9], [-8.81, 3.73, 28.97], [-2.17, -0.04, 28.97], [-2.22, 7.6, 28.97], [-0.65, -0.56, 26.88], [-6.27, 5.94, 26.83], [-3.47, 6.47, 26.83], [-3.46, -1.11, 26.83], [-1.9, 5.93, 24.6], [-3.77, 8.1, 24.6], [-8.46, 2.14, 24.6], [-4.71, 5.39, 24.61], [-5.01, 7.01, 22.47], [-8.77, 3.76, 22.4], [-2.2, -0.02, 22.4], [-2.22, 7.56, 22.4], [-0.65, -0.56, 20.06], [-6.27, 5.91, 20.21], [-3.46, 6.5, 20.18], [-3.43, -1.1, 20.23], [-3.81, 0.54, 18.16], [-1.96, -1.57, 17.88], [-8.46, 2.07, 17.91], [-4.72, 5.48, 17.92], [-6.9, 1.6, 28.9], [-3.18, 4.82, 28.97], [-5.92, 4.29, 28.97], [-4.09, 2.19, 28.97], [-4.4, 3.77, 26.88], [-8.15, 0.52, 26.83], [-5.34, 1.06, 26.83], [-7.21, 3.22, 26.83], [-3.77, 0.52, 24.6], [-5.65, 2.69, 24.6], [-2.84, 3.23, 24.6], [-6.59, -0.02, 24.61], [-6.91, 1.61, 22.48], [-3.16, 4.85, 22.39], [-5.96, 4.3, 22.4], [-4.08, 2.15, 22.4], [-4.4, 3.77, 20.08], [-8.16, 0.53, 20.23], [-5.32, 1.08, 20.22], [-7.23, 3.22, 20.19], [-7.49, 4.84, 18.13], [-5.7, 2.64, 17.95], [-2.79, 3.19, 17.92], [-6.57, -0.07, 18.09], [-1.27, 2.68, 28.9], [-5.06, -0.6, 28.97], [-7.79, -1.12, 28.97], [-5.97, -3.23, 28.97], [-6.28, -1.65, 26.88], [-2.52, 1.6, 26.83], [-7.22, -4.35, 26.83], [-1.58, 4.3, 26.83], [-7.52, 4.85, 24.6], [-7.52, -2.73, 24.6], [-4.71, -2.19, 24.6], [-0.96, 1.06, 24.61], [-1.28, 2.68, 22.47], [-5.01, -0.55, 22.42], [-7.86, -1.1, 22.42], [-5.95, -3.29, 22.41], [-6.28, -1.65, 20.25], [-2.5, 1.6, 20.19], [-7.22, -4.38, 20.21], [-1.61, 4.3, 20.2], [-1.89, 5.89, 18.15], [-7.45, -2.7, 18.06], [-4.73, -2.15, 18.09], [-0.89, 1.09, 17.9]], "relaxed_positions_A": [[-5.62, -1.09, 6.87], [-5.61, -3.26, 9.64], [-5.87, 5.19, 12.76], [-7.71, 4.23, 15.47], [-7.5, 2.16, 6.87], [-7.49, -0.01, 9.64], [-5.82, -1.3, 12.69], [-0.11, 4.26, 15.67], [-3.75, 2.16, 6.87], [-3.74, -0.01, 9.64], [-2.16, -1.31, 12.66], [-3.85, -2.12, 15.76], [-5.62, 5.41, 6.87], [-5.61, 3.24, 9.64], [-4.02, 1.98, 12.74], [-6.09, 1.06, 15.79], [-7.5, -4.34, 6.87], [-9.36, 3.24, 9.64], [-7.72, 1.9, 12.67], [-2.21, 7.98, 15.69], [-1.87, 5.41, 6.87], [-1.86, 3.24, 9.64], [-7.73, -4.61, 12.58], [-2.05, 1.27, 15.67], [-1.87, -1.09, 6.87], [-3.74, 6.48, 9.64], [-2.12, 5.26, 12.89], [-4.03, 4.21, 15.86], [-4.87, 7.03, 29.11], [-8.65, 3.75, 29.17], [-2.01, -0.02, 29.17], [-2.06, 7.62, 29.17], [-0.5, -0.54, 27.08], [-6.12, 5.96, 27.03], [-3.31, 6.5, 27.03], [-3.3, -1.09, 27.03], [-1.74, 5.95, 24.81], [-3.62, 8.12, 24.8], [-8.31, 2.16, 24.8], [-4.55, 5.41, 24.81], [-4.87, 7.04, 22.66], [-8.62, 3.78, 22.62], [-2.05, 0.0, 22.61], [-2.06, 7.59, 22.61], [-0.49, -0.54, 20.31], [-6.1, 5.94, 20.44], [-3.3, 6.51, 20.41], [-3.31, -1.07, 20.43], [-3.66, 0.53, 18.36], [-1.79, -1.59, 18.19], [-8.29, 2.17, 18.18], [-4.57, 5.5, 18.2], [-6.74, 1.62, 29.11], [-3.02, 4.84, 29.17], [-5.76, 4.31, 29.17], [-3.94, 2.21, 29.17], [-4.25, 3.79, 27.08], [-7.99, 0.54, 27.03], [-5.18, 1.08, 27.03], [-7.05, 3.24, 27.03], [-3.62, 0.54, 24.81], [-5.49, 2.71, 24.8], [-2.68, 3.25, 24.8], [-6.43, -0.0, 24.81], [-6.75, 1.62, 22.66], [-3.0, 4.87, 22.61], [-5.8, 4.33, 22.61], [-3.92, 2.18, 22.6], [-4.24, 3.79, 20.3], [-8.01, 0.55, 20.4], [-5.19, 1.1, 20.41], [-7.05, 3.24, 20.43], [-7.38, 4.88, 18.4], [-5.52, 2.73, 18.16], [-2.64, 3.24, 18.17], [-6.46, -0.07, 18.24], [-1.12, 2.7, 29.11], [-4.9, -0.58, 29.17], [-7.64, -1.1, 29.17], [-5.81, -3.21, 29.17], [-6.12, -1.62, 27.08], [-2.36, 1.62, 27.03], [-7.06, -4.33, 27.03], [-1.43, 4.33, 27.03], [-7.37, 4.87, 24.81], [-7.37, -2.71, 24.8], [-4.55, -2.17, 24.8], [-0.8, 1.08, 24.81], [-1.13, 2.7, 22.66], [-4.87, -0.54, 22.62], [-7.68, -1.08, 22.62], [-5.8, -3.25, 22.62], [-6.14, -1.61, 20.42], [-2.36, 1.61, 20.39], [-7.08, -4.34, 20.45], [-1.45, 4.35, 20.41], [-1.76, 5.93, 18.32], [-7.34, -2.71, 18.28], [-4.62, -2.16, 18.3], [-0.75, 1.05, 18.16]], "largest_force_eV_per_A": 0.07}, "notes_on_the_results": {"warnings": ["The joined cell has rearranged, moving an atom of La in La by 2.5 Å, and another search could end elsewhere.", "Alone, the slab of La has rearranged, moving an atom of La by 3.8 Å. Its bare levels are that slab's, and the work is measured against it.", "In the joined cell, through much of the slab of La, some distances between neighbours have changed by about 0.3 Å beyond any strain, so it may no longer have the structure that is named."]}, "run_times": ["structure search with the learned potential PET-MAD and D3 (100 atoms): 164 s on 16 vCPUs (AMD EPYC).", "r²SCAN+rVV10 relaxation of a slab in our DFT code, 3 runs (72 to 100 atoms): 41 to 889 s each on 16 vCPUs (AMD EPYC, Intel Xeon).", "r²SCAN+rVV10 single point of a slab in our DFT code, 2 runs (72 to 100 atoms): 89 to 303 s each on 16 vCPUs (Intel Xeon).", "r²SCAN+rVV10 relaxation of a slab in our DFT code (28 atoms): 129 s on 16 vCPUs (AMD EPYC).", "r²SCAN+rVV10 single point of a slab in our DFT code (28 atoms): 107 s on 16 vCPUs (AMD EPYC)."]}